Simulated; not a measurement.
{"formula": "SrSe", "space_group": "Fm-3m", "property": "the optical frequencies, with the atoms that move in each", "method": {"name": "lattice dynamics at Γ, starting from the crystal as relaxed in optB88-vdW", "program": "VASP 6.6.1", "run_in": "optB88-vdW", "as_run": ["VASP calculated the vibrations at Γ from displacements in optB88-vdW, for the relaxed crystal."], "in_general": "The harmonic frequencies at the zone centre of the primitive cell are calculated in the ground state's own method and magnetic order, for a metal or an insulator. They leave out the longitudinal shift, anharmonicity and the rest of the zone, so they can't show that a crystal is stable. Against 15 or more crystals' measurements, r²SCAN's and HSE06's highest frequency was typically 2 or 3% off, more if soft. Our DFT code gives the force constants, or VASP the forces on displaced atoms, from which our own scripts take them. The scripts impose the crystal's symmetry and the acoustic sum rule, and find the modes."}, "notes": ["VASP calculated the vibrations at Γ from displacements in optB88-vdW, for the relaxed crystal."], "values": {"lowest_optical_vibration_at_Γ_in_cm⁻¹": 136, "highest_vibration_at_Γ_without_the_longitudinal_shift_in_cm⁻¹": 136}, "structure": {"cell": {"a": 6.261}, "sites": [["Sr", "4a", 0, 0, 0], ["Se", "4b", 0.5, 0.5, 0.5]], "relaxed_in": "optB88-vdW", "starting_structure": "a measured one from the Crystallography Open Database"}, "notes_on_the_results": {"notes": ["Optical vibrations at Γ in cm⁻¹: 136 (×3). Its kinetic energy is 53% Se and 47% Sr. In a polar crystal these are the transverse frequencies.", "Each element's frequency in cm⁻¹, if one of its atoms moved in every primitive cell, all in step, with the other atoms held, as a root mean square over sites and directions: Sr 94 and Se 99. The root mean square of all the frequencies at Γ, with the three acoustic ones as zero, is 96 cm⁻¹."]}, "run_times": {"this_calculation": ["VASP, optB88-vdW forces in one displaced cell for Γ phonons, 2 runs (2 atoms, 6×6×6 k-mesh): 64 to 65 s each on 16 vCPUs (AMD EPYC)."]}}